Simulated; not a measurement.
{"material": "amorphous SiO₂/largely crystalline HfO₂ with an oxide layer of 50% Mg and 50% Th", "family": "dipole layers between amorphous silica and largely crystalline hafnia", "design": {"dopant": "Th", "codopant": "Mg", "share": 50}, "added_cations_1e14_per_cm2": {"Mg": 3.63, "Th": 3.63}, "method": "Learned potentials made this structure. NEP89 quenched the two films, and PET-MAD relaxed them, and then, with every mass set to 25 u, melted the middle of the stack at 5000 K, held it at 3200 K for 4.5 ps, cooled it to 1400 K in 9 ps and then to 100 K, and relaxed it. r²SCAN at 500 eV (PAW, Γ point, dipole correction) then relaxed it for up to 12 steps, towards 0.12 eV/Å. Atoms tagged 0 stayed where the potentials put them, and those tagged 2 moved as one body. The undoped stacks' and crystalline oxides' values were calculated beforehand in the DFT code, with the same PAW files. A threshold shift is the vacuum step of a blank, which is the same stack with a layer of HfO₂, less this stack's.", "check_against_measurements": "This method missed its check: for six elements, differences between mean shifts were 0.32 V off, where 0.25 was allowed and predicting no change gives 0.44. That supports a large change's direction, and not its size. The other quantities are unchecked. No measured shift was compared for Th.", "limits": "There is no silicon channel, gate metal or fixed charge, and the layer was put at the interface by hand. The potentials have no explicit long-range electrostatics. PET-MAD's energies favour large dipoles more than r²SCAN's do, so it probably exaggerates differences between layers. The slab's free faces can set its gap. The melt's height is fixed by an assumed volume for each oxide, which the added thickness mostly repeats.", "note": "This is one small glass. Its step scatters from glass to glass by 0.6 to 1.2 V, depending on the layer, so only the mean of many is a prediction. A state's shares are as the DFT code divides it among the atoms, and another division would give other shares.", "zero_of_the_shifts": "The blank only adds HfO₂ to HfO₂, which should shift nothing, yet its vacuum step lies 0.26 ± 0.05 V from that of the stack with no layer, for an unknown cause. So the zero of these shifts is unsure by about that much, and those from the blank were mostly more negative than the measured ones.", "threshold_shift_of_all_cells_V": {"mean": -0.279, "standard_error": 0.066, "cells": 128, "mean_from_the_stack_with_no_layer": -0.014}, "r2SCAN": {"vacuum_step_hafnia_less_silica_eV": 0.09, "slab_gap_eV": 4.479, "highest_filled_state_shares": {"Si": 0.0, "O": 0.94, "Hf": 0.02, "Th": 0.02, "Mg": 0.02}, "lowest_empty_state_shares": {"Si": 0.0, "O": 0.49, "Hf": 0.46, "Th": 0.04, "Mg": 0.01}, "threshold_shift_V": -0.487, "largest_force_left_eV_per_angstrom": 0.093, "dopants": {"Mg": {"effective_coordination_number": 4.5, "oxygen_bond_angstrom": 2.021, "share_of_its_oxygens_on_Si": 0.44, "share_of_its_oxygens_on_Hf": 0.72}, "Th": {"effective_coordination_number": 6.49, "oxygen_bond_angstrom": 2.377, "share_of_its_oxygens_on_Si": 0.24, "share_of_its_oxygens_on_Hf": 0.88}}, "Si_O_Si_bridges": 43, "oxygens_on_one_Si": 11, "O_O_bonds": 0}, "structure_from_the_learned_potentials": {"cell_angstrom": [10.5, 10.5, 30.0], "elements": "Si O O Si Si Si Si O O Si Si O Si O O O O O O Si O O Si O O O O Si O Si O Si O O O O O O Si O O O Si O Si O Si Si O Si O Si Si O O Si O O O O O O O Si O Si O O O O O O O O O O Hf O O O O O O Hf Hf O Hf Hf Hf Hf O Hf O O Hf Hf Hf O O O O O O Hf Hf O O O O O O O Hf O O Hf O O O O O Hf O Hf O O O O O O O Hf O Hf O Hf Hf O O O Hf O Hf Hf Th O Th Mg O O Mg O O Th O O O Mg O O O O Mg Th", "tags": "11100111110010101000110110011010100010101011100001110010100110110111010111121121121111111211121121112122112111212211122121112212122112112111221111111111111111111111", "positions_angstrom": [[0.142, 0.311, 11.213], [4.55, 4.539, 10.711], [6.43, 6.0, 12.027], [3.596, 3.694, 6.643], [5.059, 10.08, 8.463], [8.804, 7.654, 15.315], [1.417, 6.183, 12.655], [3.616, 8.667, 12.324], [7.703, 2.843, 16.486], [3.439, 8.268, 13.894], [6.963, 6.134, 8.231], [6.933, 4.547, 8.521], [9.486, 8.166, 12.432], [4.485, 0.013, 5.253], [8.946, 6.809, 16.896], [4.47, 0.942, 7.767], [1.749, 0.487, 11.254], [0.477, 1.61, 7.91], [4.698, 9.013, 7.316], [1.615, 8.083, 7.102], [4.811, 7.798, 14.604], [10.335, 5.874, 9.357], [4.222, 6.594, 6.596], [0.101, 4.04, 11.3], [6.44, 4.437, 15.06], [10.227, 4.294, 7.252], [6.672, 10.283, 8.63], [4.646, 9.494, 11.412], [2.758, 2.461, 12.665], [5.058, 1.201, 6.25], [8.604, 8.53, 13.739], [3.952, 9.093, 5.852], [10.056, 0.04, 9.739], [4.401, 7.62, 5.316], [2.312, 8.982, 5.893], [0.42, 6.954, 7.03], [2.309, 7.1, 13.68], [8.428, 6.353, 7.528], [4.411, 3.279, 9.668], [5.656, 6.439, 7.339], [10.472, 6.906, 12.608], [4.059, 3.789, 8.191], [3.065, 1.401, 11.525], [3.349, 2.179, 10.145], [7.269, 3.246, 9.44], [4.502, 2.638, 5.799], [7.608, 0.792, 7.731], [0.862, 3.185, 7.727], [8.03, 2.126, 8.602], [6.87, 7.351, 11.131], [10.312, 9.484, 12.057], [0.838, 4.905, 10.191], [9.959, 5.845, 7.769], [2.048, 3.235, 6.627], [8.431, 7.658, 11.317], [10.395, 0.1, 8.164], [6.699, 7.002, 9.575], [1.39, 3.783, 9.154], [3.802, 5.15, 5.995], [4.358, 9.563, 9.817], [4.412, 0.524, 11.915], [8.996, 0.065, 7.302], [1.351, 4.902, 13.639], [5.292, 4.708, 12.145], [0.916, 9.347, 7.903], [9.376, 3.147, 11.797], [5.854, 2.562, 9.78], [6.075, 8.712, 11.586], [6.688, 1.162, 6.415], [1.845, 5.826, 11.112], [2.917, 7.122, 7.511], [3.307, 2.555, 17.89], [1.413, 7.635, 17.48], [10.149, 9.703, 17.62], [7.941, 0.848, 18.343], [6.682, 0.255, 24.747], [3.9, 4.393, 17.852], [0.708, 0.628, 15.336], [8.612, 6.031, 23.107], [9.317, 2.612, 19.819], [8.0, 1.396, 14.251], [9.876, 3.991, 22.366], [4.258, 2.405, 15.148], [9.983, 0.765, 18.832], [3.395, 0.844, 19.102], [8.427, 4.626, 18.499], [6.321, 2.284, 14.966], [7.439, 2.816, 18.588], [0.15, 2.384, 21.456], [5.209, 5.831, 23.616], [6.944, 8.542, 18.653], [5.489, 2.324, 21.856], [5.876, 4.048, 17.974], [3.522, 9.422, 23.575], [6.796, 10.325, 19.853], [10.283, 5.934, 21.774], [7.548, 7.609, 22.401], [3.53, 10.3, 20.766], [6.419, 1.976, 20.076], [1.788, 5.106, 17.964], [6.594, 4.832, 24.591], [6.143, 3.488, 12.745], [0.314, 7.532, 22.871], [5.442, 9.874, 23.556], [5.081, 7.193, 20.2], [6.262, 8.576, 21.011], [7.356, 2.698, 22.657], [6.047, 6.141, 21.733], [8.925, 9.936, 20.167], [0.846, 8.32, 20.13], [1.934, 2.494, 22.492], [8.991, 7.462, 21.0], [2.686, 0.566, 22.319], [6.007, 7.902, 23.727], [5.152, 0.026, 18.586], [10.464, 4.088, 18.57], [3.408, 7.545, 21.138], [6.327, 0.287, 21.94], [4.568, 4.118, 22.594], [0.082, 5.909, 19.681], [3.455, 6.562, 24.119], [2.864, 4.065, 21.364], [3.856, 2.423, 20.567], [1.185, 9.434, 16.245], [8.49, 9.288, 23.018], [9.834, 0.823, 22.462], [5.959, 0.276, 15.503], [8.846, 2.418, 24.696], [3.501, 5.125, 15.944], [1.782, 5.657, 22.084], [4.402, 1.308, 23.143], [2.091, 6.976, 19.241], [1.248, 3.609, 20.165], [8.124, 0.947, 23.577], [0.059, 2.23, 17.587], [10.17, 9.28, 21.76], [8.248, 4.074, 23.792], [6.1, 6.536, 16.731], [0.996, 0.836, 20.244], [10.464, 7.953, 15.306], [2.405, 7.69, 22.874], [1.4, 9.621, 22.623], [7.584, 5.206, 16.608], [3.072, 3.669, 14.156], [9.888, 2.41, 15.265], [2.438, 0.042, 17.497], [5.576, 8.85, 16.807], [7.55, 10.063, 14.517], [9.852, 1.592, 11.834], [7.741, 8.756, 15.943], [7.598, 4.884, 13.459], [3.695, 5.28, 19.776], [8.279, 6.195, 14.732], [1.154, 5.854, 15.876], [1.621, 3.199, 15.442], [8.163, 3.518, 10.76], [9.984, 4.501, 16.45], [2.588, 1.643, 16.237], [2.773, 9.254, 14.973], [9.081, 3.658, 13.288], [4.238, 5.182, 13.282], [3.996, 7.596, 18.523], [5.09, 5.926, 15.064], [9.286, 7.902, 18.761]]}, "structure_after_r2SCAN": {"cell_angstrom": [10.5, 10.5, 30.0], "elements": "Si O O Si Si Si Si O O Si Si O Si O O O O O O Si O O Si O O O O Si O Si O Si O O O O O O Si O O O Si O Si O Si Si O Si O Si Si O O Si O O O O O O O Si O Si O O O O O O O O O O Hf O O O O O O Hf Hf O Hf Hf Hf Hf O Hf O O Hf Hf Hf O O O O O O Hf Hf O O O O O O O Hf O O Hf O O O O O Hf O Hf O O O O O O O Hf O Hf O Hf Hf O O O Hf O Hf Hf Th O Th Mg O O Mg O O Th O O O Mg O O O O Mg Th", "tags": "11100111110010101000110110011010100010101011100001110010100110110111010111121121121111111211121121112122112111212211122121112212122112112111221111111111111111111111", "positions_angstrom": [[0.032, 0.3, 11.236], [4.381, 4.496, 10.717], [6.223, 5.964, 12.015], [3.596, 3.694, 6.643], [5.059, 10.08, 8.463], [8.539, 7.663, 15.282], [1.216, 6.196, 12.68], [3.407, 8.732, 12.354], [7.259, 2.821, 16.563], [3.174, 8.321, 13.925], [6.963, 6.134, 8.231], [6.933, 4.547, 8.521], [9.296, 8.177, 12.441], [4.485, 0.013, 5.253], [8.751, 6.788, 16.843], [4.47, 0.942, 7.767], [1.632, 0.509, 11.319], [0.477, 1.61, 7.91], [4.698, 9.013, 7.316], [1.615, 8.083, 7.102], [4.533, 7.81, 14.637], [10.297, 5.847, 9.361], [4.222, 6.594, 6.596], [0.014, 3.951, 11.272], [6.179, 4.448, 15.046], [10.227, 4.294, 7.252], [6.672, 10.283, 8.63], [4.484, 9.492, 11.427], [2.667, 2.527, 12.642], [5.058, 1.201, 6.25], [8.386, 8.571, 13.722], [3.952, 9.093, 5.852], [10.03, 0.042, 9.73], [4.401, 7.62, 5.316], [2.312, 8.982, 5.893], [0.42, 6.954, 7.03], [2.087, 7.131, 13.681], [8.428, 6.353, 7.528], [4.338, 3.242, 9.672], [5.656, 6.439, 7.339], [10.267, 6.901, 12.594], [4.059, 3.789, 8.191], [2.96, 1.423, 11.539], [3.283, 2.118, 10.118], [7.22, 3.235, 9.431], [4.502, 2.638, 5.799], [7.608, 0.792, 7.731], [0.862, 3.185, 7.727], [8.03, 2.126, 8.602], [6.697, 7.311, 11.141], [10.162, 9.466, 12.05], [0.772, 4.859, 10.212], [9.959, 5.845, 7.769], [2.048, 3.235, 6.627], [8.246, 7.659, 11.333], [10.395, 0.1, 8.164], [6.622, 6.982, 9.569], [1.39, 3.783, 9.154], [3.802, 5.15, 5.995], [4.309, 9.594, 9.809], [4.294, 0.529, 11.937], [8.996, 0.065, 7.302], [1.099, 4.936, 13.682], [5.07, 4.679, 12.175], [0.916, 9.347, 7.903], [9.26, 3.121, 11.814], [5.801, 2.558, 9.759], [5.871, 8.644, 11.608], [6.688, 1.162, 6.415], [1.713, 5.808, 11.168], [2.917, 7.122, 7.511], [2.886, 2.556, 17.948], [1.035, 7.614, 17.52], [9.761, 9.68, 17.672], [7.443, 0.855, 18.394], [6.114, 0.194, 24.802], [3.437, 4.407, 17.922], [0.35, 0.579, 15.375], [8.044, 5.97, 23.162], [8.794, 2.609, 19.848], [7.68, 1.413, 14.276], [9.308, 3.93, 22.421], [3.939, 2.426, 15.226], [9.468, 0.741, 18.869], [2.999, 0.823, 19.147], [7.978, 4.641, 18.516], [5.99, 2.277, 14.991], [6.932, 2.828, 18.651], [-0.418, 2.325, 21.516], [4.642, 5.77, 23.672], [6.633, 8.626, 18.612], [4.924, 2.27, 21.915], [5.381, 4.064, 18.072], [2.955, 9.362, 23.63], [6.326, 10.297, 19.908], [9.712, 5.881, 21.835], [6.981, 7.548, 22.456], [2.96, 10.257, 20.8], [5.894, 1.942, 20.126], [1.299, 5.07, 17.986], [6.027, 4.772, 24.646], [5.925, 3.456, 12.765], [-0.253, 7.471, 22.926], [4.874, 9.813, 23.612], [4.495, 7.069, 20.304], [5.749, 8.476, 20.964], [6.788, 2.637, 22.712], [5.495, 6.054, 21.811], [8.422, 9.911, 20.212], [0.307, 8.282, 20.164], [1.366, 2.433, 22.547], [8.43, 7.399, 21.04], [2.119, 0.505, 22.374], [5.44, 7.841, 23.782], [4.703, -0.053, 18.625], [10.0, 4.045, 18.617], [2.816, 7.501, 21.175], [5.76, 0.226, 21.994], [4.0, 4.057, 22.648], [-0.396, 5.883, 19.721], [2.888, 6.502, 24.174], [2.294, 4.0, 21.447], [3.309, 2.366, 20.639], [0.85, 9.424, 16.315], [7.923, 9.228, 23.073], [9.267, 0.762, 22.517], [5.638, 0.249, 15.487], [8.279, 2.357, 24.751], [3.117, 5.134, 15.978], [1.215, 5.596, 22.139], [3.835, 1.248, 23.198], [1.562, 6.915, 19.314], [0.709, 3.55, 20.224], [7.557, 0.886, 23.632], [-0.349, 2.19, 17.653], [9.608, 9.233, 21.823], [7.681, 4.013, 23.847], [5.869, 6.555, 16.714], [0.399, 0.783, 20.335], [10.203, 7.964, 15.27], [1.838, 7.629, 22.93], [0.833, 9.56, 22.678], [7.322, 5.196, 16.575], [2.767, 3.685, 14.215], [9.542, 2.349, 15.327], [2.059, 0.036, 17.545], [5.283, 8.838, 16.801], [7.243, 10.059, 14.494], [9.699, 1.555, 11.851], [7.46, 8.74, 15.912], [7.386, 4.835, 13.447], [3.144, 5.194, 19.888], [8.05, 6.205, 14.674], [0.712, 5.856, 15.907], [1.261, 3.13, 15.41], [8.056, 3.515, 10.782], [9.549, 4.426, 16.448], [2.244, 1.635, 16.278], [2.471, 9.264, 15.029], [8.921, 3.638, 13.294], [4.004, 5.15, 13.304], [3.592, 7.366, 18.55], [4.778, 5.913, 15.107], [8.815, 7.881, 18.786]]}, "run_times": ["melt and quench of 2 cells with the learned potential PET-MAD, 64 runs (164 atoms): 2,047 to 6,307 s each on 4 vCPUs (AMD EPYC, Intel Xeon).", "r²SCAN relaxation, 128 runs (164 atoms): 174 to 1,179 s each on 16 vCPUs (AMD EPYC, Intel Xeon).", "HSE06 single point, 4 runs (164 atoms): 700 to 747 s each on 16 vCPUs (AMD EPYC)."]}